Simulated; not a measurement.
{"formula": "Rb4RhO4", "space_group": "I4/m", "property": "effective masses", "method": {"name": "r²SCAN without spin–orbit coupling or phonons, as the bare bands' conductivity masses, averaged over each edge's carriers at 300 K", "program": "The DFT code and BoltzTraP2 26.3.1"}, "notes": ["A carrier's mass is the harmonic mean over directions.", "The distance to the next band is the least at one k-point, among the states within 0.1 eV of the edge.", "The masses are averaged over magnetic domains.", "The moments are held in their order, which a real crystal may have lost at 300 K. Another order, even of nearly the same energy, can halve or double a heavy mass.", "Values are capped at 50 mₑ. A heavier mass is only rough, and the interpolation's noise can make it far too light.", "The remaining notes are on the crystal's structure and ground state.", "r²SCAN can choose the wrong magnetic order, or give one to a crystal that really has none."], "caution": "Some of these results are doubtful; see the notes after them.", "structure": {"cell": {"a": 10.026, "c": 4.225}, "sites": [["Rb", "8h", 0.2474, 0.4027, 0], ["Rh", "2a", 0, 0, 0], ["O", "8h", 0.0769, 0.1751, 0]], "relaxed_in": "r²SCAN", "starting_structure": "a calculated one, made by putting other elements into a structure from the Materials Project or the Crystallography Open Database and relaxing it with the learned potential PET-OMat"}, "values": {"electron_mass_mₑ": "over 50", "electron_masses_by_direction_mₑ": {"in the ab plane": "over 50", "along c": "over 50"}, "electron_density_of_states_mass_mₑ": 27, "effective_density_of_conduction_states_at_300_K_per_cm3": 3.5e+21, "distance_to_the_next_conduction_band_of_its_spin_eV": 0.0, "hole_mass_mₑ": "over 50", "hole_masses_by_direction_mₑ": {"in the ab plane": "over 50", "along c": 44}, "hole_density_of_states_mass_mₑ": 24, "effective_density_of_valence_states_at_300_K_per_cm3": 3e+21, "distance_to_the_next_valence_band_of_its_spin_eV": 0.06}, "ground_state": {"method": "r²SCAN", "program": "dft", "energy_above_hull_meV_per_atom": 0, "magnetic_order": "antiferromagnetic"}, "notes_on_the_results": {"notes": ["Electrons: 63 mₑ in the ab plane and 230 along c, with a harmonic mean of 83. Their density-of-states mass, with all bands and valleys, is 26.9 mₑ. At the edge's own wavevector, the next band of its spin lies 0.05 eV higher. Among the states within 0.1 eV of the edge, that vertical distance falls to zero.", "Holes: 1000 mₑ in the ab plane and 43.6 along c, with a harmonic mean of 120. Their density-of-states mass, with all bands and valleys, is 24.2 mₑ. At the edge's own wavevector, the next band of its spin lies 0.18 eV lower. Among the states within 0.1 eV of the edge, that vertical distance falls to about 0.06 eV.", "HSE06 puts a band edge in another valley, so the masses may differ from these.", "The gap of these bands, 1.35 eV, is well under HSE06's, 2.52, so their edges may be other states than the real ones, or have other shapes.", "The magnetic cell is twice as large as the crystal's primitive cell. That folds the bands, so the next band can be the same one, brought from another wavevector.", "The remaining notes are on the crystal's structure and ground state.", "Without a U, the gap in r²SCAN of a compound with moments on an open d shell can be several times too narrow.", "The ground state leaves out spin–orbit coupling, which is strong on Rh, and can change or remove the moments, and with them the order and any gap."], "on_the_method": {"known_error": "We have no test on magnets or on bands as narrow as its electrons' and holes', whose masses depend strongly on the functional, and whose real carriers often hop as small polarons."}}, "run_times": {"this_property": ["r²SCAN single point with band energies, 4 runs (18 atoms, 96 k-points, spin-polarised): from 22 s (bands at 36 k-points) to 3.4 min (bands at 320 k-points) on 16 vCPUs, summing to 6.1 min.", "BoltzTraP2, band interpolation and Boltzmann transport (18 atoms, 14 bands, 74 irreducible k-points): 7 s on 4 vCPUs (AMD EPYC).", "Together these used 99 vCPU-minutes."]}}